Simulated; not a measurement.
{"formula": "CsMgMn2Cl8", "space_group": "P-3", "property": "magnetic ground state among collinear orders", "method": {"name": "r²SCAN+U+rVV10 (U = 1.7 eV on Mn)", "program": "dft", "known_error": "On oxides and halides with a U in our tests, it told rightly whether a magnet has a net moment or is an antiferromagnet in 158 of 184, missed measured ordered moments by 0.3 μB on average, and gave an order to 10 of 11 that really have none. Its competing phases and elements may have used any of our builds. Put on one zero, their energies agreed within 0.13 meV per atom in nine of ten, but about one magnetic run in fifty ended in another state."}, "notes": ["The moments are spins alone, and a site's is that within a sphere whose radius is about 0.4 of its atom's shortest bond.", "A label such as Cl1 counts that element's sites, in the structure's order.", "The polarisation is averaged over about 0.1 eV."], "caution": "Some of these results are doubtful; see the notes after them.", "structure": {"cell": {"a": 6.401, "c": 8.833}, "sites": [["Cs", "1a", 0, 0, 0], ["Mg", "1b", 0, 0, 0.5], ["Mn", "2d", "1/3", "2/3", 0.2786], ["Cl", "2d", "1/3", "2/3", 0.0224], ["Cl", "6g", -0.0204, 0.3078, 0.3366]], "relaxed_in": "r²SCAN+U+rVV10 (U = 1.7 eV on Mn)", "starting_structure": "a calculated one from the Alexandria database"}, "values": {"magnetic_order": "ferromagnetic", "kind_of_order_is_decided_in_this_method": true, "net_moment_μB_per_formula_unit": 9.0, "magnetisation_T": 0.33, "site_moments_μB": {"Mn": 4.07, "Cl1": -0.06}, "spin_polarisation_at_fermi_level_percent": 100, "whole_band_gap_of_the_insulating_spin_eV": 5.02, "list_of_orders": [{"order": "parallel spins", "energy_meV_per_magnetic_atom": 0}, {"order": "spins opposed in 2/3 of the Mn–Mn pairs at 5.38 Å and 1/3 at 6.16 Å", "energy_meV_per_magnetic_atom": 8.2}, {"order": "spins opposed in half of the Mn–Mn pairs at 5.38 Å and 1/3 at 6.16 Å", "energy_meV_per_magnetic_atom": 8.7}, {"order": "spins opposed in all of the Mn–Mn pairs at 5.38 Å and none at 6.16 Å", "energy_meV_per_magnetic_atom": 9.1}]}, "ground_state": {"method": "r²SCAN+U+rVV10", "program": "dft", "energy_above_hull_meV_per_atom": 110}, "notes_on_the_results": {"notes": ["By their coarse meshes of k-points, the list's energies can be several meV off.", "This is the lowest state found from 16 collinear starts. The list's distances and energies, per Mn, are from rougher runs with fewer k-points, on the structure relaxed from parallel spins. With the full k-points, and relaxed only where that promised a gain, the best other state lies 8.2 meV per Mn higher. The list leaves out further states, from +9.2 up.", "The Mn ions lie on a symmetry axis and, by a rough count from the net moment, may have their d level partly filled. Uniform strains that split it led to no clearly lower state, but no run started from a Jahn–Teller distortion that alternates from ion to ion. So r²SCAN+U+rVV10 could have missed a gap that needs such a distortion, or an order of the orbitals or charges.", "The electrons with a U may settle in several states, and this is the lowest that a search found in this cell.", "The ground state's Fermi level lies less than 0.1 eV below a gap of about 4.2 eV, with 1 hole between them for every 12 atoms. It is a half-metal, with its gap in the minority spin.", "The crystal comes out as a metal with its U, which suits insulators: a U favours moments, and an order of charges or orbitals that would open a gap can be missed."]}}